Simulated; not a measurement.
{"formula": "Zn2SnCl6", "space_group": "C2/c", "property": "Bader charges", "method": {"name": "r²SCAN+rVV10, with Bader's analysis of the density", "program": "our DFT code", "known_error": "In our tests on over 100 crystals, our DFT code's and VASP's mean charges of an element differed by 0.01 e in the median, and by about 0.3 e at most, in perchlorates, where our DFT code's match a calculation with all the electrons."}, "notes": ["Sites are numbered by element in the order of the structure's list, and are given only where an element's atoms differ by 0.05 e or more.", "A Bader charge is not an oxidation state: in a salt it's usually smaller, and in an alloy it also counts how the atoms share the space.", "Our own script averages the atoms' charges, and gives any maximum of the density on a bond between two like atoms of a non-metal or metalloid to those atoms.", "The values leave out spin–orbit coupling.", "The remaining notes are on the crystal's structure and ground state.", "The gap of a halide in r²SCAN+rVV10 is typically 25 to 35% too narrow, by our tests."], "structure": {"cell": {"a": 12.614, "b": 11.907, "c": 6.423, "beta": 99.81}, "sites": [["Zn", "8f", 0.1886, 0.0803, 0.3147], ["Sn", "4e", 0, 0.3811, 0.25], ["Cl", "8f", 0.1198, 0.2283, 0.1121], ["Cl", "8f", 0.1309, 0.4002, 0.6572], ["Cl", "8f", 0.1337, 0.08, 0.6323]], "relaxed_in": "r²SCAN+rVV10", "starting_structure": "a calculated one from the Alexandria database"}, "values": {"mean_charges_e": {"Zn": 1.18, "Sn": 1.35, "Cl": -0.62}, "charges_of_unlike_sites_e": {"Cl1": -0.61, "Cl2": -0.65, "Cl3": -0.59}, "mean_basin_volumes_Å3": {"Zn": 12.6, "Sn": 23.1, "Cl": 31.5}}, "ground_state": {"method": "r²SCAN+rVV10", "program": "our DFT code", "energy_above_hull_meV_per_atom": 38, "magnetic_order": "none"}, "run_times": {"this_property": ["Our DFT code, r²SCAN+rVV10 single point with Bader charges (18 atoms, 90 k-points): 16 s on 16 vCPUs (Intel Xeon)."]}}